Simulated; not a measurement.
{"formula": "Sb2O5", "space_group": "C2/c", "property": "relaxed structure and ground state", "method": {"name": "PBE+D3", "program": "dft", "in_general": "The crystal is relaxed with density functional theory in a plane-wave PAW code, using PBE+D3, with spin. That is PBE, a GGA functional, with the D3(BJ) correction for dispersion forces. DFT starts from a learned potential's guess (PET-MAD or PET-OMat) where that lies near the starting structure, and from the starting structure too where the guess goes far. A few collinear magnetic orders are tried wherever a moment survives, and the relaxation keeps the starting symmetry unless such an order lowers it. All this is at 0 K, for perfectly ordered crystals, without zero-point energy, spin–orbit coupling or a Hubbard U.", "caveats": ["This is the usual monoclinic Sb₂O₅. An early report has it as cubic."]}, "structure": {"cell": {"a": 12.788, "b": 4.849, "c": 5.481, "beta": 103.72}, "sites": [["Sb", "8f", 0.1377, 0.2394, 0.2802], ["O", "4e", 0, 0.4235, 0.25], ["O", "8f", 0.1007, 0.0891, 0.9463], ["O", "8f", 0.2025, 0.4195, 0.6243]], "relaxed_in": "PBE+D3", "starting_structure": "a measured one from the Crystallography Open Database", "before_relaxation": {"space_group": "C2/c", "cell": {"a": 12.646, "b": 4.782, "c": 5.425, "beta": 103.91}, "sites": [["Sb", "8f", 0.1378, 0.2409, 0.2798], ["O", "4e", 0, 0.4194, 0.25], ["O", "8f", 0.1029, 0.0853, 0.949], ["O", "8f", 0.2029, 0.4201, 0.6248]]}}, "values": {"volume_Å3_per_atom": 11.79, "density_g_per_cm3": 6.51, "formation_energy_eV_per_atom": -1.28, "band_gap_eV": 0.65, "least_direct_gap_eV": 0.72, "magnetic_order": "none"}, "measured": ["Measured at an unlisted temperature: a = 12.646 Å, b = 4.782 Å, c = 5.425 Å and β = 103.91° (Jansen, Acta Crystallographica B, 1979; COD 9011205). The relaxed volume is 3.7% larger. In the measured cell, the relaxed fractional coordinates put every atom within 0.04 Å of its measured place."], "notes_on_the_results": {"notes": ["Relaxed Sb₂O₅: space group C2/c, 14 atoms in the primitive cell, 11.79 Å³ per atom, 6.51 g/cm³", "Neighbours: Sb has 6 O at 1.92 to 2.13 Å [SbO₆ octahedron, uneven bonds, angles 77 to 96°]. O1 has 2 Sb at 1.95 Å (125° apart). O2 has 2 Sb at 1.92 and 1.95 Å (136° apart). O3 has 3 Sb (1 at 2.07, 1 at 2.12 and 1 at 2.13 Å). The shortest Sb–Sb distance is 3.28 Å.", "Formation energy: −1.280 eV per atom, from rhombohedral Sb (space group R-3m) and O₂ molecules.", "Magnetism: no moments survive from a start with parallel spins.", "Band gap (PBE+D3): 0.65 eV, indirect, from a point near k = (0.27, 0, −0.15) to Γ. At their nearest, the two edges' k-points lie 0.20 Å⁻¹ apart. The least direct gap is 0.72 eV, at Γ. Here k is in the reciprocal axes of the conventional cell."]}, "run_times": {"this_calculation": ["PBE+D3 single point, 2 runs (14 atoms): 7 s (60 k-points, spin-polarised) and 10 s (240 k-points) on 4 vCPUs (AMD EPYC).", "PBE+D3 relaxation (14 atoms, 120 k-points, 6 steps): 7 s on 16 vCPUs (Intel Xeon).", "PBE+D3 single point with band energies (14 atoms, 162 k-points, bands at 217 k-points): 8 s on 16 vCPUs (Intel Xeon).", "PBE+D3 single point with band energies (14 atoms, 162 k-points, bands at 16 k-points): 8 s on 4 vCPUs (AMD EPYC).", "s-dftd3, D3 dispersion energies at several volumes (14 atoms): 2 s on 4 vCPUs (AMD EPYC).", "Together these used 5.8 vCPU-minutes."]}}